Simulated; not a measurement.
{"material": "AuSn on Ga₂AsP(110)", "family": "metallic compounds on III–V and II–VI semiconductors", "design": {"semiconductor": "Ga2AsP", "face": "(110)", "contact": "AuSn"}, "name": "AuSn on Ga₂AsP(110)", "semiconductor": "Ga2AsP", "semiconductor_face": "(110)", "contact": "AuSn", "contact_structure": "relaxed from COD 1510301", "contact_space_group": "P6_3/mmc", "spin": "none, so any magnetic order is left out", "terminating_element": null, "segregated_element": null, "method": "Periodic cells of alternating semiconductor and contact, each with two interfaces and its own orientation of the contact, which takes the strain. The learned potential PET-MAD chose each cell's endings and arrangement. Our DFT code then relaxed all but the semiconductor's middle in r²SCAN (with that build's own PAW datasets, at 480 eV). That build's own runs of the bulk crystals set its energies and levels against tables of the crystals' lattices, energies of formation and HSE06 band edges. Those tables and the comparison with measurements were made beforehand, with older builds of our DFT code. A barrier joins r²SCAN's Fermi level to the bulk's HSE06 band edges through the electrostatic potential in that middle, with spin–orbit coupling in the valence edge. It and the interface energy are means of the cell's two interfaces. The interface energy is against the bulk semiconductor and the strained contact, whose strain energy is the learned potential's, at the chemical potentials given, which are in the middle of any range that is left free, and against the pure element for any added atoms. That with no reservoir has each cell at the potentials that favour it least, of those that the two crystals allow with the difference between the two mixed elements held as given. A relaxation has settled once its forces are under 0.12 eV/Å and the next step promises under 0.03 eV, or once they are under 0.35 eV/Å and two steps have gained under 0.03 eV.", "check_against_measurements": {"summary": "This method failed its comparison with measurements on such contacts. Against 47 published barriers of cleanly laid contacts on III–V crystals, nearly all pure metals and two on an antimony-covered face, it was 0.30 eV off (root mean square), and 0.19 eV too low on average. The difference between two contacts on one crystal was 0.22 eV off, which is worse than the 0.17 eV of predicting none, though the difference between two semiconductors under one metal did beat that. These compounds, the ordered alloys and interface energies are unchecked. So these values are this method's, and aren't known to be a real contact's.", "properties": {}}, "notes": ["arsenic's chemical potential is against its layers as r²SCAN relaxed them, which lie much further apart than in grey arsenic", "every interface is clean and at 0 K; the search lets the outer 3 to 4 Å of each crystal mix, which for a reactive metal can take up most or all of the contact, as that may be only 11 Å thick", "the search is short and can miss the lowest arrangement, and the barriers have no image lowering or band bending", "the k-mesh is shifted to leave out the zone's centre, so states at a band's very edge aren't sampled; a negative barrier means that the Fermi level lies in the band, and its size is rough", "VASP supplied the band edges' small steps from the k-mesh to the true extrema, and the spin–orbit shift", "the two mixed elements' chemical potentials differ as the energies of formation of GaAs and GaP do, or as nearly as the contact allows", "Ga₂AsP is an ordered crystal, which stands for the alloy with equal parts"], "electron_barrier_eV": 1.17, "hole_barrier_eV": 0.63, "hse06_band_gap_eV": 1.81, "interface_energy_J_per_m2": 0.69, "interface_energy_with_no_reservoir_J_per_m2": 0.74, "values_are": "means over the cells", "cells_without_a_result": 0, "barrier_standard_error_eV": 0.1, "barrier_standard_error_is": "from the 0.14 eV by which such a contact's cells usually scatter", "chemical_potentials_against_the_elements_eV": {"Ga": -0.44, "As": -0.44, "P": -0.59, "Au": -0.19, "Sn": -0.19}, "cells": [{"contact_face": "(10-11)", "contact_strains_percent": [4.2, -5.0], "area_angstrom2": 87.4, "formula": "As28Au25Ga52P24Sn30", "electron_barrier_eV": 1.15, "hole_barrier_eV": 0.66, "interface_energy_J_per_m2": 0.68, "rough_electron_barriers_at_the_semiconductors_upper_and_lower_faces_from_the_field_in_its_middle_eV": [1.26, 1.03], "k_mesh": [4, 2, 1], "largest_force_eV_per_angstrom": 0.061, "relaxation_settled": true, "thickest_mixed_layer_angstrom": 0.0, "contact_atoms": 55, "contact_atoms_over_3.6_angstrom_from_the_semiconductors": 40, "structure_from_the_learned_potential": {"lattice_angstrom": [[3.93, 5.561, 0.0], [-11.791, 5.561, 0.0], [4.071, -0.55, 41.127]], "species": ["Sn", "Sn", "Sn", "Au", "Au", "Au", "Au", "Au", "Sn", "Sn", "Sn", "Sn", "Au", "Sn", "Sn", "As", "Ga", "Ga", "As", "As", "Ga", "As", "Ga", "P", "P", "P", "Ga", "Ga", "P", "Ga", "Ga", "Ga", "Ga", "Ga", "Ga", "As", "As", "As", "As", "Ga", "P", "Ga", "P", "Ga", "P", "Ga", "P", "As", "Ga", "As", "Ga", "As", "Ga", "As", "Ga", "Ga", "P", "Ga", "P", "Ga", "P", "Ga", "P", "As", "Ga", "As", "Ga", "As", "Ga", "As", "Ga", "Ga", "P", "Ga", "P", "Ga", "P", "Ga", "P", "As", "Ga", "As", "Ga", "As", "Ga", "As", "Ga", "Ga", "P", "Ga", "P", "Ga", "P", "Ga", "P", "As", "As", "As", "As", "Ga", "Ga", "Ga", "Ga", "P", "Ga", "Ga", "Ga", "Ga", "P", "P", "P", "Ga", "As", "Ga", "Ga", "As", "Ga", "As", "As", "Sn", "Au", "Sn", "Sn", "Sn", "Sn", "Sn", "Au", "Au", "Au", "Au", "Au", "Au", "Sn", "Sn", "Sn", "Sn", "Sn", "Sn", "Au", "Au", "Au", "Sn", "Sn", "Sn", "Au", "Au", "Au", "Sn", "Sn", "Sn", "Au", "Au", "Au", "Sn", "Sn", "Sn", "Au", "Au", "Au"], "cartesian_positions_angstrom": [[1.439, 4.976, -17.67], [-5.006, 3.225, -17.426], [-7.608, 6.98, -17.371], [-0.438, 3.455, -15.948], [-3.232, 7.765, -15.741], [-9.476, 5.556, -15.889], [1.93, 4.782, -14.951], [-4.542, 2.608, -14.71], [-7.246, 4.666, -14.483], [-7.329, 9.437, -14.627], [-10.3, 7.621, -14.395], [-1.899, 1.81, -14.245], [-5.928, 7.108, -14.213], [-3.907, 5.253, -14.285], [-0.814, 5.517, -14.175], [-7.923, 4.104, -11.902], [-5.934, 8.132, -11.874], [-9.847, 8.396, -11.812], [-7.795, 9.73, -11.888], [-0.043, 4.316, -11.811], [-1.91, 2.746, -11.714], [-3.874, 4.223, -11.742], [-1.95, 8.555, -11.371], [-9.834, 6.974, -9.894], [-5.901, 6.914, -9.836], [-1.928, 1.386, -9.798], [-7.88, 5.609, -9.904], [-7.831, 11.159, -9.896], [-1.959, 6.931, -9.73], [0.032, 5.642, -9.802], [-3.943, 5.616, -9.757], [-9.811, 8.282, -7.885], [-5.909, 8.287, -7.878], [-1.937, 2.729, -7.836], [-1.973, 8.326, -7.791], [-7.881, 4.179, -7.907], [-7.857, 9.732, -7.907], [0.02, 4.17, -7.865], [-3.912, 4.159, -7.822], [-7.869, 5.602, -5.908], [-5.901, 6.95, -5.906], [-3.934, 5.615, -5.876], [-1.964, 6.943, -5.875], [0.009, 0.032, -5.91], [-9.825, 6.952, -5.91], [0.012, 5.603, -5.893], [-1.954, 1.379, -5.887], [-7.861, 4.171, -3.931], [-5.896, 8.293, -3.931], [-3.93, 4.171, -3.931], [-1.965, 8.293, -3.931], [-7.861, 9.732, -3.931], [-9.826, 8.293, -3.931], [-0.0, 4.171, -3.931], [-1.965, 2.732, -3.931], [-7.861, 5.61, -1.965], [-5.896, 6.951, -1.965], [-3.93, 5.61, -1.965], [-1.965, 6.951, -1.965], [-0.0, 0.049, -1.965], [-9.826, 6.951, -1.965], [-0.0, 5.61, -1.965], [-1.965, 1.39, -1.965], [-7.861, 4.171, 0.0], [-5.896, 8.293, 0.0], [-3.93, 4.171, 0.0], [-1.965, 8.293, 0.0], [-7.861, 9.732, 0.0], [-9.826, 8.293, 0.0], [-0.0, 4.171, 0.0], [-1.965, 2.732, 0.0], [-7.861, 5.61, 1.965], [-5.896, 6.951, 1.965], [-3.93, 5.61, 1.965], [-1.965, 6.951, 1.965], [-0.0, 0.049, 1.965], [-9.826, 6.951, 1.965], [-0.0, 5.61, 1.965], [-1.965, 1.39, 1.965], [-7.861, 4.171, 3.931], [-5.896, 8.293, 3.931], [-3.93, 4.171, 3.931], [-1.965, 8.293, 3.931], [-7.861, 9.732, 3.931], [-9.826, 8.293, 3.931], [-0.0, 4.171, 3.931], [-1.965, 2.732, 3.931], [-7.866, 5.589, 5.907], [-5.906, 6.936, 5.893], [-3.93, 5.603, 5.911], [-1.96, 6.949, 5.897], [-0.008, 0.038, 5.897], [-9.836, 6.935, 5.852], [-0.001, 5.605, 5.912], [-1.964, 1.396, 5.903], [-7.866, 4.117, 7.857], [-7.882, 9.714, 7.854], [-3.919, 4.192, 7.904], [-0.008, 4.204, 7.914], [-9.851, 8.301, 7.777], [-1.964, 2.754, 7.867], [-1.944, 8.293, 7.865], [-5.917, 8.26, 7.876], [-9.832, 6.869, 9.632], [-7.887, 11.173, 9.807], [-7.892, 5.508, 9.841], [-3.909, 5.654, 9.874], [0.016, 5.663, 9.911], [-5.924, 6.888, 9.834], [-1.97, 1.434, 9.854], [-1.959, 7.025, 9.889], [-9.834, 8.17, 11.547], [-7.901, 9.644, 11.705], [-1.946, 2.802, 11.802], [-1.977, 8.49, 11.789], [0.087, 4.142, 11.852], [-5.941, 8.187, 11.822], [-3.891, 4.309, 11.914], [-8.012, 4.248, 11.942], [-9.216, 6.378, 13.472], [-6.604, 6.979, 13.985], [-4.241, 5.797, 14.203], [-7.674, 10.498, 14.221], [-1.592, 1.655, 14.241], [-1.858, 7.472, 14.252], [0.419, 3.879, 14.563], [-8.952, 8.338, 15.48], [-6.139, 4.262, 15.572], [0.16, 6.353, 15.675], [-6.919, 9.488, 17.067], [-1.675, 2.071, 17.145], [-4.342, 5.751, 17.265], [-4.179, 8.602, 17.011], [-10.672, 6.873, 17.112], [-7.062, 6.627, 17.056], [2.185, 4.841, 17.535], [-4.347, 2.956, 17.523], [-1.591, 4.972, 17.271], [0.136, 3.385, 18.84], [-2.483, 7.168, 18.854], [-8.969, 5.242, 18.67], [-7.072, 9.437, 20.101], [-1.862, 2.02, 20.232], [-4.428, 5.707, 20.248], [1.992, 4.687, 20.458], [-4.527, 2.877, 20.511], [-7.164, 6.593, 20.259], [-9.881, 7.386, 20.466], [-0.716, 5.576, 20.576], [-7.278, 3.752, 20.476], [-2.639, 4.277, 22.085], [-5.298, 7.855, 21.89], [-0.121, 0.531, 21.954], [1.873, 4.653, 23.435], [-4.7, 2.888, 23.402], [-7.264, 6.483, 23.311], [-0.765, 5.622, 23.745], [-3.453, 9.298, 23.433], [-9.964, 7.397, 23.392]]}, "structure_relaxed_in_r2scan": {"lattice_angstrom": [[3.93, 5.561, 0.0], [-11.791, 5.561, 0.0], [4.074, -0.592, 41.111]], "species": ["Sn", "Sn", "Sn", "Au", "Au", "Au", "Au", "Au", "Sn", "Sn", "Sn", "Sn", "Au", "Sn", "Sn", "As", "Ga", "Ga", "As", "As", "Ga", "As", "Ga", "P", "P", "P", "Ga", "Ga", "P", "Ga", "Ga", "Ga", "Ga", "Ga", "Ga", "As", "As", "As", "As", "Ga", "P", "Ga", "P", "Ga", "P", "Ga", "P", "As", "Ga", "As", "Ga", "As", "Ga", "As", "Ga", "Ga", "P", "Ga", "P", "Ga", "P", "Ga", "P", "As", "Ga", "As", "Ga", "As", "Ga", "As", "Ga", "Ga", "P", "Ga", "P", "Ga", "P", "Ga", "P", "As", "Ga", "As", "Ga", "As", "Ga", "As", "Ga", "Ga", "P", "Ga", "P", "Ga", "P", "Ga", "P", "As", "As", "As", "As", "Ga", "Ga", "Ga", "Ga", "P", "Ga", "Ga", "Ga", "Ga", "P", "P", "P", "Ga", "As", "Ga", "Ga", "As", "Ga", "As", "As", "Sn", "Au", "Sn", "Sn", "Sn", "Sn", "Sn", "Au", "Au", "Au", "Au", "Au", "Au", "Sn", "Sn", "Sn", "Sn", "Sn", "Sn", "Au", "Au", "Au", "Sn", "Sn", "Sn", "Au", "Au", "Au", "Sn", "Sn", "Sn", "Au", "Au", "Au", "Sn", "Sn", "Sn", "Au", "Au", "Au"], "cartesian_positions_angstrom": [[1.43, 4.995, -17.656], [-4.976, 3.246, -17.374], [-7.585, 6.988, -17.32], [-0.4, 3.412, -15.915], [-3.212, 7.7, -15.731], [-9.476, 5.48, -15.925], [1.923, 4.835, -14.962], [-4.611, 2.598, -14.658], [-7.229, 4.643, -14.522], [-7.375, 9.415, -14.666], [-10.103, 7.63, -14.449], [-1.995, 1.858, -14.263], [-5.919, 7.104, -14.176], [-3.89, 5.253, -14.253], [-0.796, 5.472, -14.123], [-7.917, 4.129, -11.925], [-5.933, 8.156, -11.858], [-9.856, 8.367, -11.832], [-7.814, 9.731, -11.905], [-0.046, 4.281, -11.775], [-1.927, 2.724, -11.713], [-3.873, 4.219, -11.72], [-1.959, 8.545, -11.396], [-9.842, 6.972, -9.886], [-5.909, 6.93, -9.825], [-1.937, 1.381, -9.787], [-7.884, 5.618, -9.914], [-7.841, 11.152, -9.908], [-1.966, 6.937, -9.728], [0.021, 5.643, -9.796], [-3.954, 5.637, -9.757], [-9.813, 8.281, -7.888], [-5.913, 8.292, -7.872], [-1.939, 2.725, -7.84], [-1.976, 8.331, -7.798], [-7.883, 4.188, -7.909], [-7.86, 9.741, -7.905], [0.017, 4.171, -7.861], [-3.911, 4.164, -7.83], [-7.869, 5.605, -5.911], [-5.9, 6.954, -5.903], [-3.935, 5.615, -5.882], [-1.963, 6.948, -5.879], [0.006, 0.034, -5.912], [-9.826, 6.955, -5.908], [0.012, 5.605, -5.895], [-1.954, 1.386, -5.885], [-7.861, 4.171, -3.931], [-5.896, 8.293, -3.931], [-3.93, 4.171, -3.931], [-1.965, 8.293, -3.931], [-7.861, 9.732, -3.931], [-9.826, 8.293, -3.931], [0.0, 4.171, -3.931], [-1.965, 2.732, -3.931], [-7.861, 5.61, -1.965], [-5.896, 6.951, -1.965], [-3.93, 5.61, -1.965], [-1.965, 6.951, -1.965], [0.0, 0.049, -1.965], [-9.826, 6.951, -1.965], [0.0, 5.61, -1.965], [-1.965, 1.39, -1.965], [-7.861, 4.171, 0.0], [-5.896, 8.293, 0.0], [-3.93, 4.171, 0.0], [-1.965, 8.293, 0.0], [-7.861, 9.732, 0.0], [-9.826, 8.293, 0.0], [0.0, 4.171, 0.0], [-1.965, 2.732, 0.0], [-7.861, 5.61, 1.965], [-5.896, 6.951, 1.965], [-3.93, 5.61, 1.965], [-1.965, 6.951, 1.965], [0.0, 0.049, 1.965], [-9.826, 6.951, 1.965], [0.0, 5.61, 1.965], [-1.965, 1.39, 1.965], [-7.861, 4.171, 3.931], [-5.896, 8.293, 3.931], [-3.93, 4.171, 3.931], [-1.965, 8.293, 3.931], [-7.861, 9.732, 3.931], [-9.826, 8.293, 3.931], [0.0, 4.171, 3.931], [-1.965, 2.732, 3.931], [-7.864, 5.597, 5.906], [-5.902, 6.946, 5.897], [-3.928, 5.612, 5.906], [-1.956, 6.956, 5.897], [-0.006, 0.046, 5.894], [-9.832, 6.943, 5.855], [-0.0, 5.61, 5.912], [-1.964, 1.4, 5.904], [-7.857, 4.128, 7.853], [-7.875, 9.726, 7.849], [-3.912, 4.202, 7.893], [-0.003, 4.212, 7.916], [-9.845, 8.31, 7.777], [-1.96, 2.755, 7.87], [-1.935, 8.299, 7.862], [-5.911, 8.273, 7.876], [-9.825, 6.887, 9.631], [-7.88, 11.182, 9.808], [-7.88, 5.538, 9.826], [-3.903, 5.674, 9.854], [0.025, 5.674, 9.908], [-5.912, 6.907, 9.828], [-1.957, 1.443, 9.855], [-1.948, 7.038, 9.882], [-9.808, 8.157, 11.564], [-7.883, 9.648, 11.697], [-1.931, 2.804, 11.82], [-1.96, 8.487, 11.792], [0.114, 4.14, 11.854], [-5.91, 8.205, 11.826], [-3.88, 4.309, 11.871], [-7.989, 4.278, 11.919], [-9.188, 6.329, 13.471], [-6.596, 7.065, 14.035], [-4.266, 5.76, 14.156], [-7.681, 10.5, 14.222], [-1.588, 1.679, 14.278], [-1.919, 7.512, 14.266], [0.435, 3.947, 14.555], [-8.944, 8.34, 15.473], [-6.159, 4.291, 15.594], [0.118, 6.389, 15.694], [-6.976, 9.474, 17.131], [-1.689, 2.039, 17.156], [-4.382, 5.748, 17.271], [-4.235, 8.606, 16.969], [-10.688, 6.866, 17.07], [-7.062, 6.626, 17.097], [2.181, 4.826, 17.588], [-4.375, 2.942, 17.507], [-1.654, 4.957, 17.252], [0.135, 3.373, 18.801], [-2.52, 7.182, 18.845], [-8.973, 5.236, 18.636], [-7.087, 9.416, 20.088], [-1.852, 1.988, 20.207], [-4.475, 5.676, 20.223], [1.977, 4.655, 20.493], [-4.518, 2.844, 20.493], [-7.172, 6.585, 20.275], [-9.864, 7.384, 20.488], [-0.708, 5.544, 20.57], [-7.265, 3.756, 20.481], [-2.648, 4.235, 22.085], [-5.273, 7.832, 21.892], [-0.095, 0.52, 21.947], [1.906, 4.638, 23.425], [-4.701, 2.821, 23.378], [-7.264, 6.471, 23.293], [-0.745, 5.549, 23.704], [-3.457, 9.291, 23.406], [-9.935, 7.383, 23.379]]}}, {"contact_face": "(0001)", "contact_strains_percent": [4.2, 2.2], "area_angstrom2": 87.4, "formula": "As28Au26Ga52P24Sn27", "electron_barrier_eV": 1.2, "hole_barrier_eV": 0.61, "interface_energy_J_per_m2": 0.69, "rough_electron_barriers_at_the_semiconductors_upper_and_lower_faces_from_the_field_in_its_middle_eV": [1.14, 1.26], "k_mesh": [4, 2, 1], "largest_force_eV_per_angstrom": 0.054, "relaxation_settled": true, "thickest_mixed_layer_angstrom": 0.0, "contact_atoms": 53, "contact_atoms_over_3.6_angstrom_from_the_semiconductors": 38, "structure_from_the_learned_potential": {"lattice_angstrom": [[-7.861, 0.0, 0.0], [-3.93, -11.122, 0.0], [-4.494, -6.762, 40.782]], "species": ["Sn", "Sn", "Sn", "Sn", "Sn", "Au", "Au", "Sn", "Au", "Au", "Au", "Sn", "As", "As", "Ga", "Ga", "As", "As", "Ga", "Ga", "P", "P", "Ga", "P", "P", "Ga", "Ga", "Ga", "Ga", "Ga", "Ga", "Ga", "As", "As", "As", "As", "Ga", "P", "Ga", "P", "Ga", "P", "Ga", "P", "As", "Ga", "As", "Ga", "As", "Ga", "As", "Ga", "Ga", "P", "Ga", "P", "Ga", "P", "Ga", "P", "As", "Ga", "As", "Ga", "As", "Ga", "As", "Ga", "Ga", "P", "Ga", "P", "Ga", "P", "Ga", "P", "As", "Ga", "As", "Ga", "As", "Ga", "As", "Ga", "Ga", "P", "Ga", "P", "Ga", "P", "Ga", "P", "As", "As", "As", "As", "Ga", "Ga", "Ga", "Ga", "Ga", "Ga", "Ga", "Ga", "P", "P", "P", "P", "As", "Ga", "As", "As", "As", "Ga", "Ga", "Ga", "Sn", "Sn", "Sn", "Au", "Sn", "Au", "Au", "Sn", "Au", "Au", "Au", "Sn", "Sn", "Sn", "Sn", "Sn", "Au", "Au", "Au", "Au", "Au", "Sn", "Sn", "Sn", "Sn", "Sn", "Au", "Au", "Au", "Au", "Au", "Sn", "Sn", "Sn", "Sn", "Sn", "Au", "Au", "Au", "Au", "Au"], "cartesian_positions_angstrom": [[-7.834, -0.535, -16.16], [-3.858, -2.885, -16.002], [-7.758, -9.28, -16.102], [-7.685, -4.866, -15.991], [-3.848, -7.069, -16.008], [-3.541, -0.736, -14.429], [-1.875, -4.216, -14.051], [-4.4, -5.252, -13.721], [-9.731, -9.34, -14.132], [-6.745, -9.361, -13.535], [-7.009, -4.659, -13.362], [-4.252, -10.461, -13.534], [-7.815, -6.801, -11.995], [-3.97, -1.466, -12.052], [-5.97, -2.887, -11.843], [-2.006, -2.931, -11.87], [-7.938, -1.375, -11.826], [-3.874, -6.888, -11.7], [-9.747, -8.342, -11.843], [-5.876, -8.198, -11.485], [-9.819, -9.72, -9.887], [-5.909, -9.766, -9.758], [-3.954, 0.006, -9.992], [-1.933, -4.17, -9.831], [-5.905, -4.138, -9.792], [-7.838, -5.545, -9.858], [-7.85, 0.039, -9.828], [-3.921, -5.449, -9.756], [-1.951, -2.806, -7.885], [-5.908, -8.4, -7.807], [-9.815, -8.397, -7.882], [-5.884, -2.817, -7.836], [-3.927, -1.377, -7.942], [-7.859, -6.956, -7.867], [-7.842, -1.376, -7.848], [-3.932, -6.966, -7.849], [-7.867, -5.513, -5.904], [-9.819, -9.735, -5.904], [-3.922, -5.517, -5.894], [-5.898, -9.749, -5.866], [-7.861, -11.096, -5.929], [-5.891, -4.176, -5.886], [-3.924, -11.071, -5.889], [-1.966, -4.157, -5.908], [-7.861, -6.951, -3.931], [-9.826, -8.391, -3.931], [-3.93, -6.951, -3.931], [-5.896, -8.391, -3.931], [-3.93, -1.39, -3.931], [-5.896, -2.83, -3.931], [-7.861, -1.39, -3.931], [-1.965, -2.83, -3.931], [-7.861, -5.512, -1.965], [-9.826, -9.732, -1.965], [-3.93, -5.512, -1.965], [-5.896, -9.732, -1.965], [-7.861, -11.073, -1.965], [-5.896, -4.171, -1.965], [-3.93, -11.073, -1.965], [-1.965, -4.171, -1.965], [-7.861, -6.951, 0.0], [-9.826, -8.391, 0.0], [-3.93, -6.951, 0.0], [-5.896, -8.391, 0.0], [-3.93, -1.39, 0.0], [-5.896, -2.83, 0.0], [-7.861, -1.39, 0.0], [-1.965, -2.83, 0.0], [-7.861, -5.512, 1.965], [-9.826, -9.732, 1.965], [-3.93, -5.512, 1.965], [-5.896, -9.732, 1.965], [-7.861, -11.073, 1.965], [-5.896, -4.171, 1.965], [-3.93, -11.073, 1.965], [-1.965, -4.171, 1.965], [-7.861, -6.951, 3.931], [-9.826, -8.391, 3.931], [-3.93, -6.951, 3.931], [-5.896, -8.391, 3.931], [-3.93, -1.39, 3.931], [-5.896, -2.83, 3.931], [-7.861, -1.39, 3.931], [-1.965, -2.83, 3.931], [-7.866, -5.513, 5.889], [-9.834, -9.744, 5.889], [-3.933, -5.517, 5.903], [-5.896, -9.745, 5.882], [-7.866, -11.083, 5.903], [-5.898, -4.172, 5.896], [-3.933, -11.091, 5.908], [-1.97, -4.168, 5.902], [-7.871, -6.972, 7.835], [-3.932, -6.948, 7.88], [-7.862, -1.399, 7.889], [-3.937, -1.386, 7.884], [-5.892, -8.392, 7.828], [-1.975, -2.823, 7.875], [-5.895, -2.833, 7.87], [-9.841, -8.392, 7.842], [-7.892, -5.493, 9.755], [-3.918, -5.508, 9.859], [-3.955, 0.08, 9.84], [-7.859, 0.016, 9.879], [-5.914, -4.216, 9.803], [-5.892, -9.744, 9.784], [-1.968, -4.148, 9.848], [-9.849, -9.737, 9.816], [-4.009, -1.436, 11.748], [-5.891, -8.318, 11.651], [-7.837, -1.385, 11.888], [-7.879, -6.889, 11.721], [-3.892, -6.956, 11.843], [-1.994, -2.818, 11.846], [-5.946, -2.962, 11.809], [-9.785, -8.412, 11.767], [-8.002, -5.534, 14.026], [-6.432, -9.603, 13.932], [-7.382, -0.159, 14.308], [-2.086, -3.656, 14.246], [-3.697, -5.936, 14.345], [-9.254, -9.45, 14.004], [-5.754, -4.081, 14.13], [-4.336, -1.751, 14.398], [-1.978, -0.762, 15.333], [-3.783, -8.53, 15.283], [-7.43, -7.689, 15.591], [-5.678, -4.949, 16.875], [-9.595, -11.719, 17.011], [-9.771, -7.193, 16.988], [-5.747, -9.438, 17.123], [-1.628, -2.971, 16.948], [-6.974, -2.813, 18.028], [-6.974, -11.802, 18.056], [-10.926, -9.486, 18.072], [-6.963, -7.051, 18.235], [-3.138, -4.991, 18.073], [-4.388, -11.734, 19.484], [-8.358, -9.438, 19.466], [-4.382, -7.172, 19.581], [-8.374, -4.961, 19.564], [-4.406, -2.818, 19.447], [-7.007, -2.794, 20.874], [-7.045, -11.653, 20.841], [-11.001, -9.45, 20.874], [-7.039, -7.248, 20.962], [-3.072, -4.966, 20.956], [-9.605, -11.695, 22.248], [-5.696, -9.472, 22.3], [-9.668, -7.214, 22.303], [-5.676, -5.011, 22.344], [-1.731, -2.752, 22.268], [-6.98, -2.726, 23.712], [-6.894, -11.717, 23.675], [-10.895, -9.471, 23.704], [-7.111, -7.257, 23.719], [-3.12, -4.988, 23.791]]}, "structure_relaxed_in_r2scan": {"lattice_angstrom": [[-7.861, 0.0, 0.0], [-3.93, -11.122, 0.0], [-4.513, -6.758, 40.785]], "species": ["Sn", "Sn", "Sn", "Sn", "Sn", "Au", "Au", "Sn", "Au", "Au", "Au", "Sn", "As", "As", "Ga", "Ga", "As", "As", "Ga", "Ga", "P", "P", "Ga", "P", "P", "Ga", "Ga", "Ga", "Ga", "Ga", "Ga", "Ga", "As", "As", "As", "As", "Ga", "P", "Ga", "P", "Ga", "P", "Ga", "P", "As", "Ga", "As", "Ga", "As", "Ga", "As", "Ga", "Ga", "P", "Ga", "P", "Ga", "P", "Ga", "P", "As", "Ga", "As", "Ga", "As", "Ga", "As", "Ga", "Ga", "P", "Ga", "P", "Ga", "P", "Ga", "P", "As", "Ga", "As", "Ga", "As", "Ga", "As", "Ga", "Ga", "P", "Ga", "P", "Ga", "P", "Ga", "P", "As", "As", "As", "As", "Ga", "Ga", "Ga", "Ga", "Ga", "Ga", "Ga", "Ga", "P", "P", "P", "P", "As", "Ga", "As", "As", "As", "Ga", "Ga", "Ga", "Sn", "Sn", "Sn", "Au", "Sn", "Au", "Au", "Sn", "Au", "Au", "Au", "Sn", "Sn", "Sn", "Sn", "Sn", "Au", "Au", "Au", "Au", "Au", "Sn", "Sn", "Sn", "Sn", "Sn", "Au", "Au", "Au", "Au", "Au", "Sn", "Sn", "Sn", "Sn", "Sn", "Au", "Au", "Au", "Au", "Au"], "cartesian_positions_angstrom": [[-7.843, -0.522, -16.168], [-3.872, -2.897, -15.933], [-7.747, -9.235, -16.12], [-7.691, -4.799, -15.976], [-3.86, -7.039, -16.003], [-3.594, -0.725, -14.393], [-1.883, -4.229, -14.034], [-4.437, -5.21, -13.71], [-9.634, -9.355, -14.115], [-6.666, -9.391, -13.58], [-7.061, -4.696, -13.332], [-4.177, -10.445, -13.556], [-7.828, -6.808, -11.946], [-3.98, -1.471, -12.032], [-5.97, -2.896, -11.855], [-2.012, -2.931, -11.863], [-7.932, -1.381, -11.841], [-3.885, -6.878, -11.713], [-9.757, -8.335, -11.83], [-5.885, -8.212, -11.514], [-9.831, -9.724, -9.883], [-5.912, -9.766, -9.769], [-3.961, 0.013, -9.99], [-1.938, -4.16, -9.818], [-5.91, -4.135, -9.79], [-7.845, -5.533, -9.839], [-7.86, 0.029, -9.838], [-3.927, -5.442, -9.756], [-1.957, -2.801, -7.873], [-5.912, -8.402, -7.817], [-9.819, -8.4, -7.882], [-5.889, -2.814, -7.837], [-3.932, -1.371, -7.938], [-7.863, -6.955, -7.861], [-7.848, -1.375, -7.85], [-3.935, -6.966, -7.854], [-7.866, -5.508, -5.899], [-9.822, -9.732, -5.904], [-3.924, -5.516, -5.895], [-5.899, -9.745, -5.872], [-7.864, -11.086, -5.926], [-5.892, -4.175, -5.887], [-3.925, -11.067, -5.89], [-1.968, -4.158, -5.907], [-7.861, -6.951, -3.931], [-9.826, -8.391, -3.931], [-3.93, -6.951, -3.931], [-5.896, -8.391, -3.931], [-3.93, -1.39, -3.931], [-5.896, -2.83, -3.931], [-7.861, -1.39, -3.931], [-1.965, -2.83, -3.931], [-7.861, -5.512, -1.965], [-9.826, -9.732, -1.965], [-3.93, -5.512, -1.965], [-5.896, -9.732, -1.965], [-7.861, -11.073, -1.965], [-5.896, -4.171, -1.965], [-3.93, -11.073, -1.965], [-1.965, -4.171, -1.965], [-7.861, -6.951, 0.0], [-9.826, -8.391, 0.0], [-3.93, -6.951, 0.0], [-5.896, -8.391, 0.0], [-3.93, -1.39, 0.0], [-5.896, -2.83, 0.0], [-7.861, -1.39, 0.0], [-1.965, -2.83, 0.0], [-7.861, -5.512, 1.965], [-9.826, -9.732, 1.965], [-3.93, -5.512, 1.965], [-5.896, -9.732, 1.965], [-7.861, -11.073, 1.965], [-5.896, -4.171, 1.965], [-3.93, -11.073, 1.965], [-1.965, -4.171, 1.965], [-7.861, -6.951, 3.931], [-9.826, -8.391, 3.931], [-3.93, -6.951, 3.931], [-5.896, -8.391, 3.931], [-3.93, -1.39, 3.931], [-5.896, -2.83, 3.931], [-7.861, -1.39, 3.931], [-1.965, -2.83, 3.931], [-7.863, -5.507, 5.888], [-9.832, -9.742, 5.888], [-3.933, -5.51, 5.898], [-5.895, -9.742, 5.886], [-7.864, -11.078, 5.901], [-5.897, -4.166, 5.899], [-3.932, -11.087, 5.908], [-1.968, -4.166, 5.901], [-7.866, -6.969, 7.832], [-3.929, -6.946, 7.871], [-7.858, -1.393, 7.893], [-3.932, -1.384, 7.88], [-5.891, -8.392, 7.836], [-1.97, -2.819, 7.868], [-5.892, -2.828, 7.87], [-9.836, -8.388, 7.834], [-7.883, -5.491, 9.755], [-3.909, -5.501, 9.846], [-3.941, 0.082, 9.834], [-7.845, 0.036, 9.88], [-5.905, -4.212, 9.805], [-5.884, -9.742, 9.793], [-1.956, -4.144, 9.84], [-9.83, -9.731, 9.799], [-3.992, -1.446, 11.733], [-5.878, -8.341, 11.68], [-7.821, -1.377, 11.881], [-7.857, -6.898, 11.718], [-3.875, -6.972, 11.813], [-1.973, -2.821, 11.84], [-5.924, -2.956, 11.81], [-9.768, -8.418, 11.752], [-7.968, -5.545, 14.014], [-6.384, -9.594, 13.977], [-7.371, -0.138, 14.287], [-2.029, -3.657, 14.231], [-3.696, -5.913, 14.277], [-9.267, -9.405, 14.016], [-5.742, -4.062, 14.146], [-4.234, -1.799, 14.388], [-1.94, -0.752, 15.386], [-3.795, -8.494, 15.308], [-7.527, -7.739, 15.595], [-5.668, -4.915, 16.924], [-9.647, -11.777, 16.932], [-9.791, -7.184, 17.015], [-5.741, -9.429, 17.114], [-1.597, -3.024, 16.926], [-7.009, -2.818, 18.112], [-7.024, -11.832, 18.008], [-10.92, -9.521, 18.074], [-6.984, -7.064, 18.225], [-3.145, -4.985, 18.139], [-4.433, -11.718, 19.493], [-8.393, -9.439, 19.445], [-4.45, -7.168, 19.662], [-8.382, -4.96, 19.571], [-4.425, -2.806, 19.507], [-6.994, -2.793, 20.921], [-7.027, -11.655, 20.802], [-11.02, -9.464, 20.874], [-7.077, -7.282, 20.972], [-3.088, -4.981, 20.981], [-9.551, -11.688, 22.259], [-5.699, -9.486, 22.305], [-9.671, -7.224, 22.272], [-5.672, -5.043, 22.35], [-1.742, -2.756, 22.24], [-7.015, -2.66, 23.724], [-6.906, -11.701, 23.668], [-10.891, -9.43, 23.678], [-7.166, -7.249, 23.761], [-3.124, -4.96, 23.818]]}}], "notes_on_the_results": {"notes": ["the search could add or remove atoms at the chemical potentials given, as if from a reservoir, and the interface energy includes what that gained; had the two crystals been their only source, with pure elements left over or the alloy's proportions shifted, the same cells would give 0.74 J/m², or less if those elements reacted in turn"]}, "run_times": ["structure search with the learned potential PET-MAD, 2 runs (157 to 159 atoms): 706 to 739 s each on 16 vCPUs (AMD EPYC).", "r²SCAN relaxation of a contact's cell in our DFT code, 2 runs (157 to 159 atoms): 93 to 102 s each on 32 vCPUs (AMD EPYC, Intel Xeon).", "r²SCAN single point of a contact's cell in our DFT code, 2 runs (157 to 159 atoms): 68 to 117 s each on 32 vCPUs (AMD EPYC, Intel Xeon).", "r²SCAN single point of the bulk semiconductor in our DFT code (4 atoms): 4 s on 16 vCPUs (AMD EPYC).", "r²SCAN single points of the bulk references in our DFT code, 7 runs (1 to 4 atoms): 4 to 11 s each on 8 vCPUs (AMD EPYC, Intel Xeon)."]}